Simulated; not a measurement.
{"formula": "Na2CaCeSe4", "space_group": "P2/m", "property": "relaxed structure and formation energy", "method": {"name": "r²SCAN+rVV10", "program": "dft", "known_error": "On compounds with a large volume per atom in our tests, it missed measured formation enthalpies by 0.06 eV per atom and volumes by 1.7% on average. Its competing phases and elements may have used any of our builds. Put on one zero, their energies agreed within 0.13 meV per atom in nine of ten, but about one magnetic run in fifty ended in another state."}, "notes": ["A learned potential took the relaxation's first steps, and DFT finished it. No distortion of lower symmetry was looked for, except any that an order of spins or orbitals brings, so the crystal may be unstable against one.", "The hull is built from a list of measured and predicted phases of these elements, in the same method. Most of those were relaxed by a learned potential and then loosely by DFT, which in a few left the potential's cell as it was.", "A label such as Na1 counts that element's sites, in the structure's order.", "The formation energy is relative to bcc Na, fcc Ca, fcc Ce and trigonal Se.", "Our list of phases has no other structure of this formula, so none was compared.", "r²SCAN leaves the 4f electron of trivalent Ce at the Fermi level, which can make an insulator a metal. A partly filled 4f shell has several states in r²SCAN, and a calculation can end in one that is up to 0.1 eV per atom above the lowest."], "caution": "Some of these results are doubtful; see the notes after them.", "structure": {"cell": {"a": 7.215, "b": 4.22, "c": 7.218, "beta": 109.27}, "sites": [["Na", "1a", 0, 0, 0], ["Na", "1e", 0.5, 0.5, 0], ["Ca", "1f", 0, 0.5, 0.5], ["Ce", "1g", 0.5, 0, 0.5], ["Se", "2m", 0.2555, 0, 0.7338], ["Se", "2n", 0.2627, 0.5, 0.2651]], "relaxed_in": "r²SCAN+rVV10", "before_relaxation": {"source": "a calculated one from the Alexandria database", "space_group": "P2/m", "cell": {"a": 7.284, "b": 4.268, "c": 7.323, "beta": 109.23}, "sites": [["Na", "1a", 0, 0, 0], ["Na", "1e", 0.5, 0.5, 0], ["Ca", "1f", 0, 0.5, 0.5], ["Ce", "1g", 0.5, 0, 0.5], ["Se", "2m", 0.2549, 0, 0.7309], ["Se", "2n", 0.265, 0.5, 0.2687]]}}, "values": {"formation_energy_eV_per_atom": -1.82, "energy_above_hull_meV_per_atom": 11, "cohesive_energy_eV_per_atom": 4.27, "band_gap_eV": 0.98, "gap_is_direct": true, "least_direct_gap_eV": 0.98, "density_g_per_cm3": 4.34, "volume_Å3_per_atom": 25.94, "magnetic_order": "none", "dimensions_of_bonding": 3, "is_polar": false, "nearest_neighbours_Å": {"Ce–Se": 2.82, "Ca–Se": 2.93, "Na–Se": 2.96}, "neighbours": {"Na1": "6 Se (4 at 3.05 and 2 at 3.07 Å) [NaSe₆ octahedron]", "Na2": "6 Se (2 at 2.96 and 4 at 3.00 Å) [NaSe₆ octahedron, angles 86 to 94°]", "Ca": "6 Se (2 at 2.93 and 4 at 2.94 Å) [CaSe₆ octahedron, angles 86 to 94°]", "Ce": "6 Se (2 at 2.82 and 4 at 2.89 Å) [CeSe₆ octahedron, angles 86 to 94°]", "Se1": "1 Ce at 2.82 Å, 2 Ca at 2.94 Å and 3 Na (2 at 3.00 and 1 at 3.07 Å)", "Se2": "2 Ce at 2.89 Å, 1 Ca at 2.93 Å and 3 Na (1 at 2.96 and 2 at 3.05 Å)"}, "lowest_mixture_of_other_formulas": [{"formula": "Na2CeSe3", "space_group": "C2/m", "share_of_atoms": 0.75, "formation_energy_eV_per_atom": -1.663, "structure_is_from": "Alexandria"}, {"formula": "CaSe", "space_group": "Fm-3m", "share_of_atoms": 0.25, "formation_energy_eV_per_atom": -2.337, "structure_is_from": "the Materials Project"}], "energy_above_that_mixture_meV_per_atom": 11}, "notes_on_the_results": {"notes": ["Through its 6 Se, Na1 shares edges with 6 Na, 4 Ca and 2 Ce, and corners with 6 Ce. Through its 6 Se, Na2 shares edges with 6 Na, 2 Ca and 4 Ce, and corners with 6 Ca. Through its 6 Se, Ca shares edges with 6 Na, 2 Ca and 4 Ce, and corners with 6 Na. Through its 6 Se, Ce shares edges with 6 Na, 4 Ca and 2 Ce, and corners with 6 Na.", "No moments survive from a start with parallel spins.", "The band gap is direct, at a point near k = (0.31, 0, −0.2). The conduction bands are as low at the zone-boundary point k = (0.5, 0, −0.5), to within 0.01 eV. Here k is in the reciprocal axes of the conventional cell.", "At its size, the gap in r²SCAN+rVV10 is typically 20 to 40% too narrow, by our tests, and can be under half the real one.", "Its Ce comes out tetravalent, with no moment, which is doubtful in a compound without N, O, F or Cl: in our tests Ce was trivalent in all 30 such compounds that had a gap and a measured structure, though most of their formulas ask for that. So the real crystal, if it exists, may have moments on Ce, and then a narrower gap or none, whatever the method's usual error."]}, "run_times": {"relaxation_and_ground_state": ["The learned potential PET-MAD, first guess at the structure, which DFT may not use (8 atoms): 18 s on 4 vCPUs (AMD EPYC).", "r²SCAN+rVV10 single point, 2 runs (8 atoms): 8 s (48 k-points, spin-polarised) and 10 s (200 k-points) on 4 vCPUs (AMD EPYC).", "r²SCAN+rVV10 relaxation (8 atoms, 96 k-points, 5 steps): 10 s on 16 vCPUs (Intel Xeon).", "r²SCAN+rVV10 single point with band energies (8 atoms, 48 k-points, bands at 115 k-points): 6 s on 16 vCPUs (AMD EPYC).", "r²SCAN+rVV10 single point with band energies, 2 runs (8 atoms, 48 k-points): 6 s (bands at 22 k-points) and 8 s (bands at 44 k-points) on 4 vCPUs (AMD EPYC).", "Together these used 7.6 vCPU-minutes."]}}